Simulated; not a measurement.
{"formula": "PbCu2F6", "space_group": "C2/m", "property": "electric field gradients and quadrupole couplings", "method": {"name": "r²SCAN+U (U = 3 eV on Cu)", "program": "dft", "known_error": "In our tests on 74 crystals, none a known magnet or with a U, 83 quadrupole couplings lay typically 10% from the measured ones, but small ones can be far off, and in four salts with nearly degenerate d orbitals Fe's Mössbauer splittings were mostly 1.6 to 3 times too large."}, "notes": ["The gradients are for atoms at rest. Vzz is the tensor's principal value of largest size. A coupling is the size of eQVzz/h, for the isotope's tabulated quadrupole moment Q (Stone, IAEA, INDC(NDS)-0833, 2021). A site's number counts its element's sites in the structure's order.", "Spin–orbit coupling is left out, which can move the gradients at and beside Pb. In our tests it moved some heavy elements' by next to nothing, and Bi's in Bi₂Se₃ by over half.", "We haven't compared a gradient at Pb with measurement, so the known error doesn't cover it.", "The gradients are those of the magnetic state, whose order, uneven filling of the orbitals or slight distortion can give a site a gradient or an asymmetry that the structure's symmetry forbids. Where it makes a site's atoms differ, the largest is given. An NQR line leaves out the hyperfine field of that order, which would split it.", "The remaining notes are on the crystal's structure and ground state.", "In our tests on five chlorides and bromides, the gap in r²SCAN with a U was up to 1.5 eV too narrow. We have tested no fluoride, whose gap may be several eV too narrow.", "r²SCAN+U can choose the wrong magnetic order, or give one to a crystal that really has none.", "Where Cu is beyond divalent, the gap and the moments can be false: r²SCAN with a U gave both to LaCuO₃, whose films are paramagnetic metals (Wang et al., arXiv:2504.07369, 2025).", "With a U, an order of the d orbitals can distort a crystal far more than it really does."], "caution": "The crystal's structure or ground state is in some doubt; see the notes after the results.", "structure": {"cell": {"a": 5.634, "b": 8.828, "c": 5.254, "beta": 93.83}, "sites": [["Pb", "2a", 0, 0, 0], ["Cu", "4h", 0, 0.332, 0.5], ["F", "4i", 0.372, 0, 0.2915], ["F", "8j", 0.1638, 0.1862, 0.7136]], "relaxed_in": "r²SCAN+U (U = 3 eV on Cu)", "starting_structure": "a calculated one from the Alexandria database"}, "values": {"sites": {"Pb": {"Vzz_1e21_V_per_m2": 10.6, "asymmetry": 0.71}, "Cu": {"Vzz_1e21_V_per_m2": -24.6, "asymmetry": 0.01, "Vzz_axis": "at 87° to its shortest bond (to F)", "isotope": "63Cu", "quadrupole_coupling_size_MHz": 131, "highest_NQR_line_MHz": 65.6}, "F1": {"Vzz_1e21_V_per_m2": -8.01, "asymmetry": 0.22}, "F2": {"Vzz_1e21_V_per_m2": 7.6, "asymmetry": 0.8}}}, "ground_state": {"method": "r²SCAN+U", "program": "dft", "energy_above_hull_meV_per_atom": 26, "magnetic_order": "antiferromagnetic"}, "notes_on_the_results": {"notes": ["By Löwdin's projections, Cu's d orbitals hold 9.16 electrons, and dxy + dx²−y² − (dxz + dyz)/2 − dz² is −0.78, with z along the axis of Vzz. These counts move charge from anions to cations, so they compare only between sites with like neighbours, and to about 0.03 electron. A positive imbalance makes Vzz more positive, but uneven p orbitals, which aren't counted, often outweigh it.", "The remaining notes are on the crystal's structure and ground state.", "The crystal's relaxation began in space group P-31m with 9 atoms in the primitive cell, and didn't keep that symmetry.", "The electrons with a U may settle in several states, and this is the lowest that a search found in this cell."]}, "run_times": {"this_property": ["r²SCAN+U single point with electric field gradients (9 atoms, 300 k-points, spin-polarised): 50 s on 16 vCPUs (Intel Xeon).", "r²SCAN+U single point (9 atoms, 300 k-points, spin-polarised): 41 s on 16 vCPUs (Intel Xeon).", "Together these used 24 vCPU-minutes."]}}